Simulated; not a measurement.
{"formula": "LiAc3B2O8", "space_group": "P-3m1", "property": "spin–orbit splittings at the band edges", "method": {"name": "r²SCAN with spin–orbit coupling", "program": "dft", "known_error": "In our tests on 11 semiconductors with no atom heavier than tellurium, r²SCAN's split-off energies were typically 5% under the measured ones (in Carrier and Wei, arXiv:cond-mat/0403409), while its gaps are usually too narrow, and its spin splittings have had only one test against measurement (Sakano et al., arXiv:1205.3005)."}, "notes": ["The bands, and so the gap, were made self-consistent with spin–orbit coupling, with no atom moved.", "The crystal has an inversion, which with time reversal keeps every level twofold, so no band's spins are split.", "The remaining notes are on the crystal's structure and ground state.", "The gap in r²SCAN is typically 20 to 30% too narrow, by our tests."], "values": {"r²SCAN_gap_without_the_coupling_eV": 4.97, "r²SCAN_gap_with_the_coupling_eV": 4.93, "valence_top_at": "K", "conduction_bottom_at": "Γ", "valence_spin_splitting_meV": 0, "valence_spin_splitting_coefficient_α_eV_Å": 0, "conduction_spin_splitting_meV": 0, "conduction_spin_splitting_coefficient_α_eV_Å": 0}, "structure": {"cell": {"a": 5.319, "c": 6.822}, "sites": [["Li", "1a", 0, 0, 0], ["Ac", "1b", 0, 0, 0.5], ["Ac", "2d", "1/3", "2/3", 0.1603], ["B", "2d", "1/3", "2/3", 0.7206], ["O", "2d", "1/3", "2/3", 0.5088], ["O", "6i", 0.1814, 0.8186, 0.804]], "relaxed_in": "r²SCAN", "starting_structure": "a calculated one from the Alexandria database"}, "ground_state": {"method": "r²SCAN", "program": "dft", "energy_above_hull_meV_per_atom": 21, "magnetic_order": "none"}, "notes_on_the_results": {"notes": ["Without the coupling, neither edge is a threefold level that lies clear of the other bands, so no split-off energy is given."]}, "run_times": {"this_property": ["r²SCAN+SOC single point with band energies (14 atoms, 72 k-points, with a search for the band edges over many further k-points): 1.7 min on 16 vCPUs (Intel Xeon)."]}}